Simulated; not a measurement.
{"formula": "YCuPO", "space_group": "P4/nmm", "property": "relaxed structure and formation energy", "method": {"name": "r²SCAN", "program": "dft", "known_error": "On compounds other than oxides and halides in our tests, it missed measured formation enthalpies by 0.06 eV per atom and volumes by 1.6% on average. Its competing phases and elements may have used any of our builds. Put on one zero, their energies agreed within 0.13 meV per atom in nine of ten, but about one magnetic run in fifty ended in another state."}, "notes": ["A learned potential took the relaxation's first steps, and DFT finished it. No distortion of lower symmetry was looked for, except any that an order of spins or orbitals brings, so the crystal may be unstable against one.", "The hull is built from a list of measured and predicted phases of these elements, in the same method. Most of those were relaxed by a learned potential and then loosely by DFT, which in a few left the potential's cell as it was.", "In our tests the cohesive energies of 22 transition metals missed by 0.4 eV per atom on average, and a compound carries its elements' errors in proportion.", "The states at the Fermi level are averaged over about 0.1 eV.", "Our list of phases has no other structure of this formula, so none was compared."], "structure": {"origin_choice": 2, "cell": {"a": 3.859, "c": 8.208}, "sites": [["Y", "2c", 0.25, 0.25, 0.364], ["Cu", "2a", 0.75, 0.25, 0], ["P", "2c", 0.25, 0.25, 0.842], ["O", "2b", 0.75, 0.25, 0.5]], "relaxed_in": "r²SCAN", "before_relaxation": {"source": "a calculated one from the Open Quantum Materials Database", "space_group": "P4/nmm", "origin_choice": 2, "cell": {"a": 3.874, "c": 8.174}, "sites": [["Y", "2c", 0.25, 0.25, 0.3615], ["Cu", "2a", 0.75, 0.25, 0], ["P", "2c", 0.25, 0.25, 0.8412], ["O", "2b", 0.75, 0.25, 0.5]]}}, "values": {"formation_energy_eV_per_atom": -1.937, "energy_above_hull_meV_per_atom": 49, "cohesive_energy_eV_per_atom": 5.5, "band_gap_eV": 0.0, "states_at_fermi_level_per_eV_per_atom": 0.34, "unenhanced_sommerfeld_coefficient_mJ_per_K2_per_mol_of_atoms": 0.8, "density_g_per_cm3": 5.42, "volume_Å3_per_atom": 15.28, "magnetic_order": "none", "dimensions_of_bonding": 3, "is_polar": false, "nearest_neighbours_Å": {"Y–O": 2.23, "Cu–P": 2.33}, "neighbours": {"Y": "4 O at 2.23 Å and 4 P at 3.21 Å", "Cu": "4 P at 2.33 Å and 4 Cu at 2.73 Å [CuP₄ tetrahedron]", "P": "4 Cu at 2.33 Å and 4 Y at 3.21 Å", "O": "4 Y at 2.23 Å"}, "shortest_distances_of_other_pairs_Å": {"Y–Y": 3.53, "Y–Cu": 3.56}, "lowest_mixture_of_other_formulas": [{"formula": "Y2O3", "space_group": "Ia-3", "share_of_atoms": 0.417, "formation_energy_eV_per_atom": -3.871, "structure_is_from": "the Materials Project"}, {"formula": "YCu2P2", "space_group": "P-3m1", "share_of_atoms": 0.417, "formation_energy_eV_per_atom": -0.837, "structure_is_from": "Alexandria"}, {"formula": "Cu2P", "space_group": "Fm-3m", "share_of_atoms": 0.083, "formation_energy_eV_per_atom": -0.123, "structure_is_from": "Alexandria"}, {"formula": "CuP2", "space_group": "P2_1/c", "share_of_atoms": 0.083, "formation_energy_eV_per_atom": -0.169, "structure_is_from": "the Materials Project"}], "energy_above_that_mixture_meV_per_atom": 49}, "notes_on_the_results": {"notes": ["Through its 4 P and 4 O, Y shares faces with 4 Y, edges with 4 Y and 4 Cu, and corners with 4 Y and 8 Cu. Through its 4 P, Cu shares edges with 4 Y and 4 Cu, and corners with 8 Y and 4 Cu (Cu–P–Cu 112°).", "The formation energy is relative to hcp Y (ferromagnetic in r²SCAN, unlike the real metal; the moments lower that metal by about 40 meV per Y atom), fcc Cu, black P (measured enthalpies usually start from red P or else from white P, which lies higher) and O₂ molecules.", "No lower state came from starting with parallel or opposed spins."]}, "run_times": {"relaxation_and_ground_state": ["The learned potential PET-MAD, first guess at the structure, which DFT may not use (8 atoms): 12 s on 4 vCPUs (Intel Xeon).", "r²SCAN single point, 12 runs: from 6 s (8 atoms, 294 k-points, light settings) to 23 s (16 atoms, 196 k-points, spin-polarised, light settings) on 4 vCPUs (AMD EPYC), summing to 2.1 min.", "r²SCAN single point, 2 runs (16 atoms, spin-polarised, light settings): 10 s (150 k-points) and 39 s (192 k-points) on 16 vCPUs.", "r²SCAN relaxation (8 atoms, 294 k-points, 6 steps): 14 s on 4 vCPUs (AMD EPYC).", "r²SCAN relaxation (8 atoms, 726 k-points, 6 steps): 9 s on 16 vCPUs (AMD EPYC).", "r²SCAN single point with band energies (8 atoms, 384 k-points, bands at 178 k-points): 11 s on 4 vCPUs (AMD EPYC).", "Together these used 27 vCPU-minutes."]}}